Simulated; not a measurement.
{"formula": "BaAu4In4", "space_group": "P4_2/nmc", "property": "relaxed structure and formation energy", "method": {"name": "r²SCAN", "program": "dft", "known_error": "On alloys and other crystals with few anions or none in our tests, it missed measured formation enthalpies by 0.05 eV per atom and volumes by 1.5% on average. Its competing phases and elements may have used any of our builds. Put on one zero, their energies agreed within 0.13 meV per atom in nine of ten, but about one magnetic run in fifty ended in another state."}, "notes": ["A learned potential took the relaxation's first steps, and DFT finished it. No distortion of lower symmetry was looked for, except any that an order of spins or orbitals brings, so the crystal may be unstable against one.", "The values with spin–orbit coupling rest on a further run, with no atom moved. All the others leave it out.", "The hull is built from a list of measured and predicted phases of these elements, in the same method. Most of those were relaxed by a learned potential and then loosely by DFT, which in a few left the potential's cell as it was.", "In our tests the cohesive energies of 22 transition metals missed by 0.4 eV per atom on average, and a compound carries its elements' errors in proportion.", "The states at the Fermi level are averaged over about 0.1 eV.", "The formation energy is relative to bcc Ba, fcc Au and tetragonal In.", "Our list of phases has no other structure of this formula, so none was compared."], "structure": {"origin_choice": 2, "cell": {"a": 6.905, "c": 9.294}, "sites": [["Ba", "2a", 0.75, 0.25, 0.75], ["Au", "8g", 0.25, 0.0484, 0.5796], ["In", "8g", 0.25, 0.0111, 0.877]], "relaxed_in": "r²SCAN", "before_relaxation": {"source": "a calculated one from the Alexandria database", "space_group": "P4_2/nmc", "origin_choice": 2, "cell": {"a": 6.986, "c": 9.399}, "sites": [["Ba", "2a", 0.75, 0.25, 0.75], ["Au", "8g", 0.25, 0.0478, 0.5778], ["In", "8g", 0.25, 0.0117, 0.8753]]}}, "values": {"formation_energy_eV_per_atom": -0.499, "energy_above_hull_meV_per_atom": 17, "cohesive_energy_eV_per_atom": 3.31, "band_gap_eV": 0.0, "states_at_fermi_level_per_eV_per_atom": 0.43, "unenhanced_sommerfeld_coefficient_mJ_per_K2_per_mol_of_atoms": 1.02, "density_g_per_cm3": 10.37, "volume_Å3_per_atom": 24.62, "magnetic_order": "none", "formation_energy_with_spin_orbit_eV_per_atom": -0.508, "band_gap_with_spin_orbit_eV": 0.0, "states_at_fermi_level_with_spin_orbit_per_eV_per_atom": 0.43, "dimensions_of_bonding": 3, "is_polar": false, "nearest_neighbours_Å": {"Au–In": 2.77, "Ba–Au": 3.69}, "neighbours": {"Ba": "12 Au (4 at 3.69 and 8 at 4.05 Å) and 12 In (4 at 3.91 and 8 at 4.00 Å)", "Au": "5 In (2 at 2.77, 1 at 2.78 and 2 at 2.86 Å), 1 Au at 2.78 Å and 3 Ba (1 at 3.69 and 2 at 4.05 Å) [2 more Au at 3.82 Å]", "In": "5 Au (2 at 2.77, 1 at 2.78 and 2 at 2.86 Å), 4 In (1 at 3.30, 2 at 3.47 and 1 at 3.61 Å) and 3 Ba (1 at 3.91 and 2 at 4.00 Å)"}, "lowest_mixture_of_other_formulas": [{"formula": "BaAu3In3", "space_group": "Pmmn", "share_of_atoms": 0.778, "formation_energy_eV_per_atom": -0.584, "structure_is_by_analogy": true}, {"formula": "AuIn", "space_group": "Cmcm", "share_of_atoms": 0.222, "formation_energy_eV_per_atom": -0.28, "structure_is_from": "our own calculations"}], "energy_above_that_mixture_meV_per_atom": 17}, "notes_on_the_results": {"notes": ["The relaxed crystal is itself among the listed phases, one from Alexandria.", "No lower state came from starting with parallel spins."]}, "run_times": {"relaxation_and_ground_state": ["The learned potential PET-MAD, first guess at the structure, which DFT may not use (18 atoms): 18 s on 4 vCPUs (AMD EPYC).", "r²SCAN single point, 3 runs (18 atoms): from 9 s (72 k-points, light settings) to 13 s (36 k-points, spin-polarised) on 16 vCPUs, summing to 32 s.", "r²SCAN single point, 2 runs (18 atoms, 72 k-points, spin-polarised, light settings): 42 to 53 s each on 4 vCPUs (Intel Xeon).", "r²SCAN relaxation (18 atoms, 96 k-points, 5 steps): 42 s on 4 vCPUs (AMD EPYC).", "r²SCAN single point with band energies (18 atoms, 96 k-points, bands at 78 k-points): 73 s on 4 vCPUs (AMD EPYC).", "r²SCAN single point with density of states (18 atoms, 54 k-points, 432-point k-mesh for the density of states): 81 s on 4 vCPUs (Intel Xeon Platinum 8175M).", "r²SCAN+SOC single point with density of states (18 atoms, 54 k-points, 432-point k-mesh for the density of states): 37 s on 16 vCPUs (AMD EPYC).", "Together these used 39 vCPU-minutes."]}}